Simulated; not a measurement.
{"material": "Na(110) on Co-ended CoSi(111) (FeSi structure)", "family": "metal films on silicides and a germanide", "design": {"metal": "Na(110)", "substrate": "CoSi(111):Co"}, "interface": "Na(110) on Co-ended CoSi(111) (FeSi structure)", "metal_structure": "bcc", "model": "A clean film on a clean face, at 0 K. It is strained to a common cell with at least six of its atoms to a layer, and never to a smaller one or a multiple of that, even where the two lattices match, so it usually meets the face at many different sites. The work of adhesion is the work to part them, or twice the metal's surface energy if that is less. The contact angle follows from it by the Young–Dupré equation.", "method": "r²SCAN+rVV10 with PAW at 450 eV, in the DFT code. The learned potential PET-MAD searched for the face's reconstruction and the film's placing, and DFT relaxed the lowest that it found, with the ceramic's lower half held and the film's outer layers rigid. There is no dipole correction. Each material's crystal and surface energy, and an insulator's band edges, were calculated once beforehand, and aren't among this design's timed runs.", "check_against_measurements": {"summary": "No measurement of wetting was found for these crystals, so the values are unchecked. On insulating oxides and halides, the same method's changes were 0.73 J/m² off, against 0.84 for predicting none.", "properties": {}}, "warnings": ["This face's ending names its highest atoms, or an ionic crystal's highest cation, which needn't make up its whole outer plane."], "caution": "Some of these results are doubtful; see the notes after them.", "work_of_adhesion_J_per_m2": 0.53, "work_to_part_J_per_m2": 1.43, "work_to_part_before_sides_relax_J_per_m2": 1.53, "work_to_part_by_PET_MAD_J_per_m2": 1.19, "given_back_as_sides_relax_J_per_m2": {"film": 0.08, "ceramic": 0.02}, "contact_angle_degrees": 0, "metal_surface_energy_J_per_m2": 0.26, "ceramic_surface_energy_mean_of_both_faces_J_per_m2": 2.83, "first_layer_above_highest_ceramic_atom_angstrom": 1.84, "first_layer_to_nearest_ceramic_atom": {"Na–Co": {"least_angstrom": 2.67, "mean_angstrom": 2.98, "film_atoms": 10, "film_atoms_near_the_least": 8, "near_means_within_angstrom": 0.35}, "Na–Si": {"least_angstrom": 2.94, "mean_angstrom": 3.09, "film_atoms": 10, "film_atoms_near_the_least": 9, "near_means_within_angstrom": 0.35}}, "in_the_top_angstrom_of_a_cell_of_the_bare_face": "1 Co and 3 Si", "area_angstrom2": 132.7, "film_principal_strains": [0.0395, 0.0185], "angle_as_laid_between_film_shortest_in_plane_bond_and_face_shortest_repeat_degrees": 25.3, "k_mesh": [4, 1, 1], "crystals": ["CoSi is indexed in P213, with a = 4.376 Å, as DFT relaxed it. It started from the Crystallography Open Database's entry 1010036, which PET-MAD relaxed first."], "structure_relaxed_by_PET_MAD": {"cell_angstrom": [[6.188, 0.0, 0.0], [-0.0, 21.436, 0.0], [0.0, 0.0, 31.614]], "elements": ["Co", "Co", "Co", "Co", "Si", "Si", "Si", "Si", "Si", "Si", "Si", "Si", "Si", "Si", "Si", "Si", "Co", "Co", "Co", "Co", "Co", "Co", "Co", "Co", "Co", "Co", "Co", "Co", "Si", "Si", "Si", "Si", "Co", "Co", "Co", "Co", "Si", "Si", "Si", "Si", "Si", "Si", "Si", "Si", "Si", "Si", "Si", "Si", "Co", "Co", "Co", "Co", "Co", "Co", "Co", "Co", "Co", "Co", "Co", "Co", "Si", "Si", "Si", "Si", "Co", "Co", "Co", "Co", "Si", "Si", "Si", "Si", "Si", "Si", "Si", "Si", "Si", "Si", "Si", "Si", "Co", "Co", "Co", "Co", "Co", "Co", "Co", "Co", "Co", "Co", "Co", "Co", "Si", "Si", "Si", "Si", "Co", "Co", "Co", "Co", "Si", "Si", "Si", "Si", "Si", "Si", "Si", "Si", "Si", "Si", "Si", "Si", "Co", "Co", "Co", "Co", "Co", "Co", "Co", "Co", "Co", "Co", "Co", "Co", "Si", "Si", "Si", "Si", "Na", "Na", "Na", "Na", "Na", "Na", "Na", "Na", "Na", "Na", "Na", "Na", "Na", "Na", "Na", "Na", "Na", "Na", "Na", "Na", "Na", "Na", "Na", "Na", "Na", "Na", "Na", "Na", "Na", "Na", "Na", "Na", "Na", "Na", "Na", "Na", "Na", "Na", "Na", "Na"], "positions_angstrom": [[6.186, 17.87, 15.191], [3.123, 1.833, 15.189], [6.195, 7.156, 15.171], [3.088, 12.454, 15.192], [3.725, 21.198, 14.648], [0.594, 5.084, 14.659], [3.702, 10.413, 14.621], [0.636, 15.81, 14.664], [4.094, 18.353, 14.66], [1.02, 2.306, 14.675], [4.096, 7.645, 14.662], [1.0, 12.981, 14.62], [1.47, 19.446, 14.666], [4.578, 3.38, 14.6], [1.471, 8.707, 14.63], [4.569, 14.034, 14.678], [5.503, 20.044, 13.845], [2.398, 3.968, 13.816], [5.5, 9.309, 13.811], [2.414, 14.671, 13.864], [2.228, 17.374, 13.852], [5.342, 1.306, 13.858], [2.226, 6.656, 13.828], [5.308, 12.007, 13.815], [4.653, 16.166, 13.861], [1.564, 0.117, 13.851], [4.65, 5.482, 13.819], [1.552, 10.813, 13.819], [6.188, 17.864, 13.024], [3.095, 1.794, 13.018], [6.186, 7.146, 13.002], [3.094, 12.504, 13.019], [3.096, 19.654, 12.772], [6.185, 3.577, 12.755], [3.09, 8.929, 12.749], [6.194, 14.289, 12.769], [3.68, 17.523, 12.122], [0.588, 1.45, 12.118], [3.677, 6.809, 12.102], [0.584, 12.166, 12.1], [0.964, 20.211, 12.122], [4.055, 4.135, 12.098], [0.961, 9.487, 12.095], [4.059, 14.846, 12.125], [4.648, 21.221, 12.117], [1.544, 5.145, 12.102], [4.638, 10.498, 12.097], [1.555, 15.858, 12.125], [5.536, 16.455, 11.315], [2.444, 0.378, 11.312], [5.537, 5.736, 11.3], [2.442, 11.097, 11.302], [5.296, 19.135, 11.312], [2.199, 3.058, 11.304], [5.29, 8.416, 11.298], [2.204, 13.778, 11.311], [1.549, 18.0, 11.314], [4.643, 1.923, 11.309], [1.547, 7.285, 11.301], [4.642, 12.647, 11.305], [3.095, 19.651, 10.488], [0.001, 3.572, 10.48], [3.094, 8.934, 10.477], [0.002, 14.296, 10.486], [0.0, 0.0, 10.261], [3.094, 5.359, 10.261], [-0.0, 10.718, 10.261], [3.094, 16.077, 10.261], [0.584, 19.331, 9.543], [3.678, 3.254, 9.543], [0.584, 8.613, 9.543], [3.678, 13.972, 9.543], [0.979, 16.624, 9.544], [4.073, 0.547, 9.544], [0.979, 5.906, 9.544], [4.073, 11.265, 9.544], [4.626, 17.635, 9.543], [1.531, 1.558, 9.543], [4.626, 6.917, 9.543], [1.531, 12.276, 9.543], [2.424, 18.264, 8.772], [5.518, 2.187, 8.772], [2.424, 7.546, 8.772], [5.518, 12.905, 8.772], [2.23, 20.923, 8.772], [5.324, 4.846, 8.772], [2.23, 10.205, 8.772], [5.324, 15.564, 8.772], [4.63, 19.762, 8.772], [1.536, 3.684, 8.772], [4.63, 9.044, 8.772], [1.536, 14.403, 8.772], [0.0, -0.0, 8.02], [3.095, 5.359, 8.02], [0.0, 10.718, 8.02], [3.095, 16.077, 8.02], [0.0, 17.863, 7.8], [3.094, 1.786, 7.8], [0.0, 7.145, 7.8], [3.094, 12.504, 7.8], [3.645, 21.104, 6.868], [0.551, 5.026, 6.868], [3.645, 10.386, 6.868], [0.551, 15.745, 6.868], [4.078, 18.446, 6.869], [0.984, 2.369, 6.869], [4.078, 7.728, 6.869], [0.984, 13.087, 6.869], [1.56, 19.4, 6.868], [4.654, 3.323, 6.868], [1.56, 8.682, 6.868], [4.654, 14.041, 6.868], [5.581, 20.04, 6.369], [2.487, 3.963, 6.369], [5.581, 9.322, 6.369], [2.487, 14.681, 6.369], [2.189, 17.301, 6.369], [5.283, 1.224, 6.369], [2.189, 6.583, 6.369], [5.283, 11.942, 6.369], [4.607, 16.25, 6.368], [1.513, 0.172, 6.368], [4.607, 5.532, 6.368], [1.513, 10.891, 6.368], [0.001, 17.863, 5.5], [3.095, 1.786, 5.5], [0.001, 7.145, 5.5], [3.095, 12.504, 5.5], [5.339, 2.358, 17.235], [9.178, 5.231, 16.42], [5.938, 6.76, 17.812], [9.072, 9.072, 17.282], [6.088, 10.827, 16.422], [8.215, 14.171, 17.142], [4.954, 15.98, 17.021], [8.307, 17.713, 17.077], [5.244, 19.978, 16.984], [8.076, 0.18, 17.045], [5.395, 0.53, 20.278], [8.479, 2.727, 19.846], [5.374, 4.712, 20.392], [8.657, 6.997, 20.266], [5.526, 9.315, 20.244], [8.572, 11.491, 20.0], [5.412, 13.547, 20.018], [8.525, 15.731, 20.313], [5.408, 17.817, 20.121], [8.482, 19.901, 20.229], [5.371, 2.787, 23.137], [8.465, 4.93, 23.137], [5.371, 7.074, 23.137], [8.465, 9.218, 23.137], [5.371, 11.361, 23.137], [8.465, 13.505, 23.137], [5.371, 15.649, 23.137], [8.465, 17.792, 23.137], [5.371, 19.936, 23.137], [8.465, 0.643, 23.137], [5.371, 0.643, 26.114], [8.465, 2.787, 26.114], [5.371, 4.93, 26.114], [8.465, 7.074, 26.114], [5.371, 9.218, 26.114], [8.465, 11.361, 26.114], [5.371, 13.505, 26.114], [8.465, 15.649, 26.114], [5.371, 17.792, 26.114], [8.465, 19.936, 26.114]]}, "structure_relaxed_by_DFT": {"cell_angstrom": [[6.188, 0.0, 0.0], [-0.0, 21.436, 0.0], [0.0, 0.0, 31.614]], "elements": ["Co", "Co", "Co", "Co", "Si", "Si", "Si", "Si", "Si", "Si", "Si", "Si", "Si", "Si", "Si", "Si", "Co", "Co", "Co", "Co", "Co", "Co", "Co", "Co", "Co", "Co", "Co", "Co", "Si", "Si", "Si", "Si", "Co", "Co", "Co", "Co", "Si", "Si", "Si", "Si", "Si", "Si", "Si", "Si", "Si", "Si", "Si", "Si", "Co", "Co", "Co", "Co", "Co", "Co", "Co", "Co", "Co", "Co", "Co", "Co", "Si", "Si", "Si", "Si", "Co", "Co", "Co", "Co", "Si", "Si", "Si", "Si", "Si", "Si", "Si", "Si", "Si", "Si", "Si", "Si", "Co", "Co", "Co", "Co", "Co", "Co", "Co", "Co", "Co", "Co", "Co", "Co", "Si", "Si", "Si", "Si", "Co", "Co", "Co", "Co", "Si", "Si", "Si", "Si", "Si", "Si", "Si", "Si", "Si", "Si", "Si", "Si", "Co", "Co", "Co", "Co", "Co", "Co", "Co", "Co", "Co", "Co", "Co", "Co", "Si", "Si", "Si", "Si", "Na", "Na", "Na", "Na", "Na", "Na", "Na", "Na", "Na", "Na", "Na", "Na", "Na", "Na", "Na", "Na", "Na", "Na", "Na", "Na", "Na", "Na", "Na", "Na", "Na", "Na", "Na", "Na", "Na", "Na", "Na", "Na", "Na", "Na", "Na", "Na", "Na", "Na", "Na", "Na"], "positions_angstrom": [[6.178, 17.87, 15.186], [3.118, 1.834, 15.185], [6.189, 7.159, 15.16], [3.085, 12.454, 15.184], [3.706, 21.204, 14.609], [0.58, 5.098, 14.615], [3.683, 10.426, 14.573], [0.622, 15.821, 14.628], [4.102, 18.353, 14.622], [1.03, 2.305, 14.635], [4.106, 7.655, 14.625], [1.013, 12.988, 14.578], [1.461, 19.429, 14.63], [4.569, 3.36, 14.552], [1.47, 8.69, 14.588], [4.558, 14.02, 14.634], [5.492, 20.038, 13.855], [2.393, 3.967, 13.826], [5.5, 9.31, 13.823], [2.407, 14.667, 13.873], [2.22, 17.381, 13.858], [5.334, 1.309, 13.866], [2.222, 6.657, 13.84], [5.305, 12.007, 13.826], [4.657, 16.165, 13.867], [1.564, 0.117, 13.86], [4.647, 5.484, 13.83], [1.548, 10.814, 13.826], [6.187, 17.863, 13.005], [3.089, 1.793, 13.001], [6.183, 7.147, 12.985], [3.094, 12.501, 13.001], [3.092, 19.654, 12.769], [6.182, 3.575, 12.754], [3.088, 8.928, 12.749], [6.192, 14.291, 12.766], [3.674, 17.517, 12.11], [0.581, 1.443, 12.106], [3.672, 6.802, 12.092], [0.578, 12.16, 12.088], [0.958, 20.215, 12.109], [4.048, 4.142, 12.085], [0.955, 9.492, 12.082], [4.053, 14.853, 12.112], [4.651, 21.22, 12.104], [1.549, 5.145, 12.089], [4.645, 10.498, 12.084], [1.559, 15.858, 12.111], [5.539, 16.448, 11.312], [2.447, 0.371, 11.311], [5.541, 5.729, 11.297], [2.447, 11.089, 11.3], [5.286, 19.132, 11.31], [2.188, 3.054, 11.3], [5.28, 8.413, 11.294], [2.194, 13.775, 11.312], [1.55, 18.01, 11.31], [4.642, 1.932, 11.309], [1.548, 7.295, 11.298], [4.642, 12.655, 11.302], [3.094, 19.65, 10.49], [-0.001, 3.571, 10.482], [3.093, 8.932, 10.479], [0.001, 14.294, 10.488], [0.0, 0.0, 10.261], [3.094, 5.359, 10.261], [0.0, 10.718, 10.261], [3.094, 16.077, 10.261], [0.584, 19.331, 9.543], [3.678, 3.254, 9.543], [0.584, 8.613, 9.543], [3.678, 13.972, 9.543], [0.979, 16.624, 9.544], [4.073, 0.547, 9.544], [0.979, 5.906, 9.544], [4.073, 11.265, 9.544], [4.626, 17.635, 9.543], [1.531, 1.558, 9.543], [4.626, 6.917, 9.543], [1.531, 12.276, 9.543], [2.424, 18.264, 8.772], [5.518, 2.187, 8.772], [2.424, 7.546, 8.772], [5.518, 12.905, 8.772], [2.23, 20.923, 8.772], [5.324, 4.846, 8.772], [2.23, 10.205, 8.772], [5.324, 15.564, 8.772], [4.63, 19.762, 8.772], [1.536, 3.684, 8.772], [4.63, 9.044, 8.772], [1.536, 14.403, 8.772], [0.0, -0.0, 8.02], [3.095, 5.359, 8.02], [0.0, 10.718, 8.02], [3.095, 16.077, 8.02], [0.0, 17.863, 7.8], [3.094, 1.786, 7.8], [0.0, 7.145, 7.8], [3.094, 12.504, 7.8], [3.645, 21.104, 6.868], [0.551, 5.026, 6.868], [3.645, 10.386, 6.868], [0.551, 15.745, 6.868], [4.078, 18.446, 6.869], [0.984, 2.369, 6.869], [4.078, 7.728, 6.869], [0.984, 13.087, 6.869], [1.56, 19.4, 6.868], [4.654, 3.323, 6.868], [1.56, 8.682, 6.868], [4.654, 14.041, 6.868], [5.581, 20.04, 6.369], [2.487, 3.963, 6.369], [5.581, 9.322, 6.369], [2.487, 14.681, 6.369], [2.189, 17.301, 6.369], [5.283, 1.224, 6.369], [2.189, 6.583, 6.369], [5.283, 11.942, 6.369], [4.607, 16.25, 6.368], [1.513, 0.172, 6.368], [4.607, 5.532, 6.368], [1.513, 10.891, 6.368], [0.001, 17.863, 5.5], [3.095, 1.786, 5.5], [0.001, 7.145, 5.5], [3.095, 12.504, 5.5], [5.333, 2.344, 17.202], [9.174, 5.215, 16.414], [5.956, 6.733, 17.787], [9.102, 9.072, 17.26], [6.08, 10.837, 16.415], [8.195, 14.131, 17.163], [4.935, 15.951, 16.983], [8.302, 17.702, 17.055], [5.222, 19.984, 16.962], [8.065, 0.159, 17.019], [5.398, 0.537, 20.234], [8.489, 2.741, 19.697], [5.391, 4.673, 20.354], [8.687, 6.978, 20.207], [5.544, 9.34, 20.175], [8.558, 11.483, 19.968], [5.394, 13.539, 19.902], [8.529, 15.726, 20.275], [5.432, 17.813, 20.021], [8.505, 19.896, 20.167], [5.372, 2.78, 23.151], [8.466, 4.923, 23.151], [5.372, 7.067, 23.151], [8.466, 9.21, 23.151], [5.372, 11.354, 23.151], [8.466, 13.498, 23.151], [5.372, 15.641, 23.151], [8.466, 17.785, 23.151], [5.372, 19.929, 23.151], [8.466, 0.636, 23.151], [5.372, 0.636, 26.127], [8.466, 2.78, 26.127], [5.372, 4.923, 26.127], [8.466, 7.067, 26.127], [5.372, 9.21, 26.127], [8.466, 11.354, 26.127], [5.372, 13.498, 26.127], [8.466, 15.641, 26.127], [5.372, 17.785, 26.127], [8.466, 19.929, 26.127]]}, "work_of_adhesion_is_capped": "The calculated work to part is larger than the metal's own work of cohesion, so the work of adhesion is the latter. The work to part is the interface's, and a margin of under about 0.1 J/m² doesn't settle which would break first.", "notes_on_the_results": {"known_limit": "The work to part is the strained film's, while the metal's surface energy is the unstrained one. The contact angle, the cap on the work of adhesion and any interface energy therefore mix the two, and may be biased where the strain changes the film's area by over 5%, as it does in this cell. The size of that bias wasn't calculated. ", "warnings": ["The first layer's atoms have moved sideways against one another by 0.6 Å in rms, so that layer has turned or rearranged under the rest of the film, and the results are for that structure. In PET-MAD this placing takes 1.19 J/m² to part, against a median of 1.19 for all 16."]}, "run_times": ["search of a film's placings with PET-MAD (168 atoms): 140 s on 16 vCPUs (AMD EPYC).", "r²SCAN+rVV10 relaxation of a slab, 5 runs (40 to 168 atoms): 25 to 355 s each on 16 vCPUs (AMD EPYC, Intel Xeon)."]}